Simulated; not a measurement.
{"formula": "Fr2H2Se", "space_group": "C2/c", "property": "refractive index and optical absorption", "method": {"name": "r²SCAN+rVV10 by independent particles, moved to HSE06's gap, without excitons, local fields, phonons or spin–orbit coupling", "program": "dft", "known_error": "In our tests on 54 crystals with direct gaps over 1.2 eV, it missed the refractive index measured below the gap by 3% on average, while Abbe numbers were about a quarter too high, and absorption near the edge was often only half the measured."}, "notes": ["The onsets share the error of HSE06's gap. In our tests on 150 semiconductors to which it gave 1 to 4 eV, HSE06 missed the measured gap by 0.3 eV on average, and was up to about 1 eV too narrow in ionic ones.", "Coordinates of k are in the reciprocal axes of the conventional cell.", "The remaining notes are on the crystal's structure and ground state.", "Nearly all the compounds of Fr from which the hull is built are copies of like elements' compounds, so a missing competing phase is likelier than usual.", "The gap in r²SCAN+rVV10 is typically 20 to 30% too narrow, by our tests."], "caution": "Some of these results are doubtful; see the notes after them.", "values": {"refractive_index_at_long_wavelengths": 1.99, "electronic_permittivity": 3.97, "refractive_index_at_589_nm": 2.1, "refractive_index_at_589_nm_by_polarisation": {"at 22° from c": 2.07, "along b": 2.11, "at 43° from a": 2.11}, "birefringence_at_long_wavelengths": 0.025, "birefringence_at_589_nm": 0.034, "abbe_number": 12, "onset_of_direct_absorption_at_1_per_μm_eV": 3.56, "onset_above_band_gap_eV": 0.36, "onset_of_direct_absorption_at_10_per_μm_eV": 3.85, "direct_absorption_at_589_nm_per_μm": 0, "efficiency_of_an_ideal_solar_cell_0.5_μm_thick_by_direct_absorption_percent": 0.9}, "structure": {"cell": {"a": 10.511, "b": 5.973, "c": 10.419, "beta": 110.67}, "sites": [["Fr", "8f", 0.126, 0.2376, 0.1263], ["H", "8f", 0.225, 0.2945, 0.4816], ["Se", "4e", 0, 0.7317, 0.25]], "relaxed_in": "r²SCAN+rVV10", "starting_structure": "a guess, made by putting other elements into another crystal's structure, with its cell estimated from like compounds, by learned potentials and a fit to DFT's volumes"}, "ground_state": {"method": "r²SCAN+rVV10", "program": "dft", "energy_above_hull_meV_per_atom": 0, "magnetic_order": "none"}, "notes_on_the_results": {"notes": ["Every transition is moved up by 0.50 eV, which makes the least direct gap 3.52 eV, as in HSE06. The band gap in HSE06 is 3.20 eV, and without phonons nothing is absorbed between the two.", "The transition across r²SCAN+rVV10's least direct gap, at a point near k = (0.23, 0.25, 0.14), is forbidden or nearly so: its Kane energy 2|p|²/m is under 0.01 eV. The first transition at that point whose mean Kane energy is 1 eV or more lies 0.13 eV higher.", "The polarisations' onsets lie close together: their spread, from where one reaches 1 per μm to where all do, is 0.02 eV.", "Up to 11 eV, the mean ε₂, smoothed by 0.1 eV, has peaks of 6.1 at 4.4 eV and 3.1 at 7.3 eV.", "Spin–orbit coupling, which is left out, narrows the least direct gap by 0.10 eV, and may move the onsets by as much."]}, "run_times": {"this_property": ["HSE06 single point with band energies (10 atoms, 32 k-points, bands at 3 k-points): 27 s on 16 vCPUs (Intel Xeon).", "r²SCAN+rVV10 single point with independent-particle optics, 2 runs (10 atoms, 64 k-points): 53 s (1 k-point for the optics, 23 empty bands) and 18 min (54 empty bands, k·p interpolation between the k-points) on 4 vCPUs (Intel Xeon).", "Together these used 82 vCPU-minutes."]}}